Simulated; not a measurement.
{"step": "TaCp(NH)* → Ta(Cp)* + NH*", "abbreviations": {"Cp": "cyclopentadienyl, C5H5"}, "face": "ε-TaN(10-11)", "about": "Part of a network of reactions for the thermal atomic layer deposition of TaN on itself. The slab was cut from the crystal at rev-vdW-DF2's lattice (a = 5.210, c = 2.913 Å), and is 9.2 Å thick, with its lowest 58% of atoms held and N outermost. In rev-vdW-DF2 it had the lowest surface energy of 12 endings with the film's own formula, of 4 low-index faces that aren't polar, each in its smallest cell. In rev-vdW-DF2's tests of this slab with Cl, CO and an adatom, a finer k-mesh than the energies' moved an energy of adsorption by up to 0.02 eV (0.7%), a wider cell (where the site was the same) by 0.006 eV (0.3%), and more held layers by 0.03 eV (1.1%), where the percentages are of those energies' mean size. Vibrations are taken on a rigid slab, so by the reduced mass the stretch of a bond to one of its N, other than H's, can be a quarter or more too low. The film is taken to be this form of the crystal, though it may grow in another, or be amorphous.", "method": "Plane-wave PAW DFT in our DFT code. rev-vdW-DF2 made the structures and vibrations, from starts that learned potentials proposed, and r²SCAN+rVV10, optB88-vdW and RPBE are single points on those structures. optB88-vdW is close kin to rev-vdW-DF2, so their agreement shows little, and RPBE has no dispersion, so it binds large fragments too weakly. A star marks what is adsorbed. Each fragment is alone in its cell on a clean face, where a film that grows is crowded and rough. Energies are electronic, with no zero-point energy unless they say so. The slab is Ta48N48, with its lowest 56 atoms held, in a cell of 1.12 nm² by 25 Å, with a dipole correction. Its k-mesh is 2×2 shifted for structures and 3×3 shifted for energies, which are extrapolated from a Gaussian smearing of 0.2 eV. Each energy had a search for lower electronic states. rev-vdW-DF2's also tested for a magnet, and the other methods have spin only where it found one. Wavenumbers are with the slab held still, so by the reduced mass the stretch of a bond to one of its atoms is too low, by up to about half where that atom is much the lighter. Reactants and products are each at their lowest found, and apart, from runs that aren't among those timed here. Atoms count as bonded within 1.22 times the sum of their covalent radii plus 0.1 Å, and hollows of different stacking aren't told apart.", "search": "The learned potential PET-MAD began 18 scans and 40 guesses with the bonds half made, and refined the lowest, which it also tried at 24 other places. Another learned potential climbed from 32 copies of the lowest tops. DFT tried 3 of the lowest paths, and a lower one may exist. Moves between sites and conformers are taken to be faster than the step. One calculator jumped between all these structures, which is the likely cause of any warning on its trajectory's energy.", "known_errors": ["Against 15 barriers of small molecules on Ru, Rh, Ir and NiAl, derived from measurements (three are those of functionals that match molecular beams, one of them RPBE), the mean absolute error was 0.41 eV (46% of the mean size) in rev-vdW-DF2, 0.50 (55%) in r²SCAN+rVV10, 0.35 (39%) in optB88-vdW and 0.16 (18%) in RPBE. On average rev-vdW-DF2 put the 7 from the gas 0.56 eV (77%) too low, the 5 splittings on the surface 0.29 eV (31%) too low and the 3 recombinations 0.28 eV (22%) too high. In rev-vdW-DF2, 29 differences between them of over 0.2 eV (0.87 on average) were 58% off, and 86% had the right sign. So rev-vdW-DF2 missed our pass mark (0.2 eV and 25%, with differences under 50% off and 85% right in sign). RPBE met it. Trends between faces are barely tested. No measured case had a halogen, a precursor or a large ligand, or was on Mo or a silicide.", "In all 26 whole reactions that were checked against tabulated enthalpies (of metal halides, carbonyls and RuO₄), all four methods put the way from the gaseous precursor to the film too far uphill, by a mean 1.6 to 1.9 eV a molecule (47% to 57% of the mean size). Their spread doesn't show this error, and how it's shared among the steps is unknown.", "A random 162 steps were searched again on PET-MAD alone, about three times as hard and from another seed. In rev-vdW-DF2 its top was over 0.1 eV lower (about 14% of a typical barrier) in 24, and that much higher in 11. Only 10 of the lower ones were converged saddles that lead to the products, and those were at most 0.5 eV lower.", "As a test of the program alone, VASP made r²SCAN+rVV10 single points on the same structures for 1099 steps of smaller fragments without spin. Its barriers differed from our DFT code's by a mean 0.004 eV (0.6% of their mean size), and by at most 0.03."], "outcome": "In DFT a rough band between a minimum of the reactants and one of the products showed no saddle above both, so the top is the highest minimum on it.", "top_above_the_reactants_eV": {"rev-vdW-DF2": 0.51, "r²SCAN+rVV10": 0.52, "optB88-vdW": 0.46, "RPBE": 0.41, "range": "0.11 eV, 23% of their mean size (0.06 eV without RPBE)"}, "reaction_energy_eV": {"rev-vdW-DF2": 0.04, "r²SCAN+rVV10": 0.02, "optB88-vdW": 0.0, "RPBE": -0.09, "range": "0.13 eV, of values near zero (0.04 eV without RPBE)", "signs": "differ, but only by RPBE's"}, "rates": {"about": "By transition-state theory, at kT/h over the highest in free energy of the top and the two sides, with no tunnelling, diffusion or count of equivalent paths. Where two fragments meet, a constant is per site, and is to be multiplied by both coverages. The adsorbate's atoms vibrate harmonically on a rigid slab, with imaginary modes and those under 50 cm⁻¹ raised to that, which understates the entropy of what is loosely bound.", "°C": [200, 300, 400], "forward": {"rev-vdW-DF2_zero_point_change_to_the_top_eV": -0.01, "rev-vdW-DF2_prefactor_over_the_top_at_300_°C_per_s": "3.1e+13", "log10_rate_constant_per_s": {"rev-vdW-DF2": [8.1, 9.1, 9.9], "r²SCAN+rVV10": [7.9, 9.0, 9.7], "optB88-vdW": [8.6, 9.6, 10.2], "RPBE": [9.1, 9.9, 10.5], "range": [1.2, 0.9, 0.8], "range_without_RPBE": [0.7, 0.6, 0.5]}}, "backward": {"rev-vdW-DF2_zero_point_change_to_the_top_eV": -0.01, "rev-vdW-DF2_prefactor_over_the_top_at_300_°C_per_s": "1.6e+13", "log10_rate_constant_per_s": {"rev-vdW-DF2": [8.3, 9.2, 9.9], "r²SCAN+rVV10": [7.9, 8.9, 9.6], "optB88-vdW": [8.4, 9.3, 10.0], "RPBE": [7.9, 8.9, 9.6], "range": [0.5, 0.4, 0.4], "range_without_RPBE": [0.5, 0.4, 0.4]}}}, "in_rev-vdW-DF2": {"apart": {"TaCp(NH)*": "Ta to 2 N and 4 Ta; C to 1 Ta; N to 2 Ta", "Ta(Cp)*": "Ta to 2 N and 4 Ta; C to 1 Ta", "NH*": "N to 3 Ta"}, "along_the_path": {"before": {"eV_against_the_top_on_the_structures_mesh": -0.51, "parting_Ta1–N12_Å": 2.25, "bonded": "Ta to 2 N and 4 Ta; C to 1 Ta; N to 2 Ta"}, "top": {"eV_against_the_top_on_the_structures_mesh": 0.0, "parting_Ta1–N12_Å": 3.59, "bonded": "Ta to 2 N and 4 Ta; C to 1 Ta; N to 3 Ta"}, "after": {"eV_against_the_top_on_the_structures_mesh": 0.0, "parting_Ta1–N12_Å": 3.59, "bonded": "Ta to 2 N and 4 Ta; C to 1 Ta; N to 3 Ta"}}, "at_the_top": {"bonds_to_the_slab_Å": {"Ta1–N(s)": [2.03, 2.09], "Ta1–Ta(s)": [2.82, 2.92, 2.98, 3.6], "C8–Ta(s)": [2.66], "N12–Ta(s)": [2.07, 2.34, 2.37]}, "own_bonds_Å": {"Ta1–C2": 2.41, "Ta1–C4": 2.42, "C2–C4": 1.43, "Ta1–C6": 2.34, "C4–C6": 1.42, "Ta1–C8": 2.31, "C6–C8": 1.46, "Ta1–C10": 2.42, "C2–C10": 1.42, "C8–C10": 1.44}, "bader_charge_e": -0.38, "bader_charges_e": {"Ta1": 1.35, "C2": -0.16, "C4": -0.15, "C6": -0.17, "C8": -0.29, "C10": -0.16, "N12": -1.42}, "work_function_eV": {"clean": 4.28, "with_it": 3.68}, "d_band_centre_of_the_bonded_atoms_when_clean_eV": 0.92, "largest_move_of_a_slab_atom_Å": 0.17, "wavenumbers_cm-1": "41 65 92 117 131 138 149 293 312 317 328 556 573 589 710 745 761 766 787 803 820 854 873 940 971 1024 1041 1077 1211 1289 1347 1382 1393 2955 3124 3137 3146 3154 3350", "structure_Å": "Ta1 0.00 0.00 1.02; C2 0.18 0.59 3.35; H3 -0.57 1.21 3.84; C4 0.16 -0.84 3.28; H5 -0.61 -1.49 3.69; C6 1.28 -1.26 2.51; H7 1.60 -2.28 2.32; C8 2.02 -0.07 2.12; H9 3.07 -0.10 1.78; C10 1.35 1.06 2.71; H11 1.66 2.10 2.61; N12 -3.34 1.20 0.46; H13 -3.17 0.97 1.45; Ta(s) -1.89 0.41 -1.25; Ta(s) 0.18 -2.24 -0.85; Ta(s) 0.11 3.07 -0.86; N(s) 0.18 1.03 -0.79; Ta(s) 2.36 0.34 -0.48; N(s) -1.40 -1.19 0.17; Ta(s) -5.16 0.42 -0.78; Ta(s) -3.13 3.01 -0.51"}}, "run_times": ["a search for a fragment's poses with the learned potential PET-MAD (109 atoms): 879 s on 16 vCPUs (AMD EPYC).", "a search for a step's saddles with the learned potential PET-MAD (109 atoms): 1,282 s on 16 vCPUs (Intel Xeon).", "rev-vdW-DF2 search for a saddle and its ends in our DFT code, with the learned potential PET-MAD choosing the steps, 2 runs (109 atoms): 294 to 2,359 s each on 16 vCPUs (AMD EPYC).", "rev-vdW-DF2 relaxation of a slab in our DFT code (96 atoms): 72 s on 16 vCPUs (AMD EPYC).", "rev-vdW-DF2 single point on a slab in our DFT code, with a search for lower electronic states, 3 runs (96 to 109 atoms): 51 to 1,028 s each on 16 vCPUs (AMD EPYC, Intel Xeon).", "r²SCAN+rVV10 single point on a slab in our DFT code, with a search for lower electronic states, 2 runs (96 to 109 atoms): 304 to 514 s each on 16 vCPUs (AMD EPYC, Intel Xeon).", "optB88-vdW single point on a slab in our DFT code, with a search for lower electronic states, 2 runs (96 to 109 atoms): 78 to 219 s each on 16 vCPUs (AMD EPYC, Intel Xeon).", "RPBE single point on a slab in our DFT code, with a search for lower electronic states, 2 runs (96 to 109 atoms): 119 to 153 s each on 16 vCPUs (Intel Xeon).", "searches for saddles and their ends with a learned potential, and not DFT (109 atoms): 28 s on one shared H100.", "rev-vdW-DF2 force constants of an adsorbate by finite differences in our DFT code, 3 runs (109 atoms): 676 to 986 s each on 16 vCPUs (AMD EPYC)."]}